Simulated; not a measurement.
{"material": "amorphous Ta₆₄Al₃₆ oxide", "family": "amorphous high-κ oxides", "design": {"base": "Ta", "second": "Al", "second_percent": 36, "third": null, "third_percent": 0, "fourth": null, "fourth_percent": 0, "nitrogen": 0}, "nominal_atomic_percent": {"Al": 11.46, "O": 68.15, "Ta": 20.38}, "method": "One cell of this glass, which learned potentials quenched from the melt and DFT then relaxed. One cell's values scatter about the glass's. Springs kept the hot anions from pairing. So fast a quench leaves more disorder than a real glass has, and the composition may really crystallise or unmix. VASP then calculated the cells in r²SCAN+rVV10 at one k-point, without spin. A cell counts as relaxed if no force is over 0.15 eV/Å. A learned potential proposes how the ions follow a strain or a field, and directions in which it slides are pinned. That can leave one cell's modulus a fifth too high. The moduli are Voigt's averages, an upper bound. Neighbours are counted within 1.32 times the cation's usual distance to its three nearest anions, and their means are over the cations. The mean bond length averages each kind of bond's median. The formation energy is from the elements' crystals and molecules, whose runs had their own cutoff and k-meshes, with no correction. The electrons' responses are plain r²SCAN's. The spectrum is of independent electrons on a finer mesh, with the empty bands raised by HSE06's shift. Tauc's line is fitted where α is 30,000 to 200,000 per cm, and no gap is given where it ends well below the cells' lowest transitions. The index is at 633 nm, from ε∞ in a finite field, with that spectrum's dispersion.", "check_against_measurements": {"summary": "Against measurements on dense films and bulk glasses of oxides and oxynitrides, this method's mean error, and its root-mean-square error in a change, were: density 1% low and 5% (45 cases); Young's modulus 18% low and 21% (29 cases); index 1% high and 3% (34 cases); dielectric constant κ 3% low and 37% (76 cases); Tauc gap 13% low and 23% (31 cases, and 1 with no value). Over amorphous materials of all sorts, they were 1% high and 2% for 50 bond lengths, and 1% high and 13% for 53 coordination numbers. No formation energy or thermal conductivity was compared.", "properties": {"density": {"bar": "met", "least_change_taken_as_resolved": "12%"}, "Young's modulus": {"bar": "missed, with an error in a change of 21% (23% among films), against a bar of 11% and 64% for predicting no change", "least_change_taken_as_resolved": "26%"}, "refractive index": {"bar": "missed, with an error in a change of 4.1% among films, against a bar of 3.5% and 19% for predicting no change", "least_change_taken_as_resolved": "7%"}, "dielectric constant κ": {"bar": "missed, with an error in a change of 37% (45% among films), against a bar of 15% and 90% for predicting no change", "least_change_taken_as_resolved": "57%"}, "Tauc gap": {"bar": "missed, with an error in a change of 23%, against a bar of 9% and 39% for predicting no change", "least_change_taken_as_resolved": "26%"}, "mean bond length": {"bar": "missed, with an error in a change of 2.7% among films, against a bar of 2% and 22% for predicting no change", "least_change_taken_as_resolved": "4%"}, "mean coordination number": {"bar": "missed, with an error in a change of 13% (15% among films), against a bar of 10% and 69% for predicting no change", "least_change_taken_as_resolved": "17%"}}}, "atoms_in_the_cell": {"Al": 11, "O": 69, "Ta": 21}, "density_g_per_cm3": 6.246, "youngs_modulus_gpa": 71.813, "mean_coordination": 4.938, "mean_bond_length_angstrom": 1.889, "formation_energy_ev_per_atom": -3.056, "bulk_modulus_gpa": 62.145, "shear_modulus_gpa": 27.464, "failures": [], "structure_from_the_learned_potential": {"cubic_cell_side_angstrom": 11.198, "positions_angstrom": {"Al": [[9.81, 3.521, 7.175], [8.272, 4.502, 4.422], [7.308, 6.917, 6.382], [3.249, 5.258, 6.016], [0.498, 10.969, 2.212], [1.615, 4.322, 10.656], [11.162, 6.164, 8.664], [1.361, 7.167, 10.755], [9.321, 10.885, 10.752], [4.339, 8.695, 9.836], [2.797, 9.753, 0.631]], "O": [[5.634, 4.462, 0.895], [4.346, 5.676, 3.05], [4.922, 7.017, 9.656], [1.046, 0.481, 3.824], [1.897, 2.692, 10.172], [3.349, 2.493, 1.695], [4.56, 0.782, 9.176], [10.086, 9.518, 0.344], [1.546, 5.198, 5.687], [7.008, 3.516, 5.11], [9.818, 4.208, 5.404], [6.005, 1.906, 0.292], [6.291, 5.828, 7.269], [6.291, 7.522, 2.992], [9.514, 8.264, 5.004], [8.239, 7.736, 7.59], [0.001, 6.198, 3.636], [8.466, 3.124, 0.433], [3.371, 9.326, 8.502], [10.863, 7.355, 10.023], [7.947, 6.215, 4.86], [3.554, 5.203, 7.755], [5.621, 11.129, 1.727], [2.9, 4.999, 0.467], [10.589, 3.631, 2.904], [9.324, 5.898, 0.744], [3.012, 10.453, 2.258], [4.034, 6.747, 5.448], [4.603, 10.537, 6.617], [0.091, 4.095, 0.268], [10.401, 1.066, 10.506], [0.975, 1.54, 1.559], [2.958, 7.825, 2.799], [9.932, 0.135, 2.144], [4.348, 10.07, 11.064], [3.627, 1.448, 4.011], [2.727, 8.245, 10.884], [2.022, 4.097, 3.115], [6.449, 8.2, 5.503], [0.32, 9.295, 2.786], [9.193, 10.217, 9.105], [8.103, 7.977, 10.296], [7.701, 9.916, 3.916], [5.472, 3.086, 2.999], [7.349, 10.259, 7.024], [5.598, 1.984, 6.803], [5.762, 3.828, 9.251], [8.175, 3.012, 7.672], [10.331, 4.777, 8.197], [1.315, 8.122, 4.955], [5.979, 0.593, 4.567], [7.679, 1.724, 2.715], [4.758, 9.472, 4.1], [0.105, 7.384, 7.415], [2.15, 0.683, 6.664], [8.928, 7.923, 2.189], [10.83, 2.085, 7.004], [1.458, 5.765, 9.633], [9.698, 0.892, 4.837], [7.092, 0.909, 9.31], [1.063, 2.647, 4.854], [11.165, 10.332, 6.386], [7.654, 10.79, 0.157], [1.783, 0.178, 9.279], [1.274, 10.605, 0.522], [6.031, 9.529, 9.438], [0.698, 7.137, 1.174], [8.076, 4.372, 2.665], [4.132, 3.875, 5.378]], "Ta": [[1.997, 2.154, 3.081], [5.398, 2.635, 4.917], [11.073, 8.517, 6.0], [7.766, 9.181, 8.686], [4.508, 11.103, 3.131], [3.311, 11.12, 8.091], [6.097, 10.155, 5.678], [8.677, 0.362, 3.432], [1.023, 1.127, 10.701], [5.948, 0.111, 10.825], [9.761, 4.199, 1.286], [3.977, 4.294, 1.801], [0.372, 4.484, 4.415], [1.066, 7.665, 2.975], [6.598, 2.362, 8.317], [0.465, 0.949, 5.808], [9.537, 7.763, 0.208], [6.858, 3.089, 1.53], [4.54, 7.398, 3.807], [5.116, 5.501, 8.625], [7.994, 7.973, 3.725]]}}, "structure_relaxed_by_dft": {"cubic_cell_side_angstrom": 11.141, "positions_angstrom": {"Al": [[9.666, 3.472, 7.171], [8.218, 4.479, 4.394], [7.232, 6.855, 6.359], [3.218, 5.279, 6.036], [0.465, 10.925, 2.196], [1.642, 4.281, 10.564], [11.063, 6.108, 8.62], [1.35, 7.139, 10.666], [9.301, 10.821, 10.658], [4.317, 8.648, 9.78], [2.776, 9.705, 0.636]], "O": [[5.585, 4.472, 0.879], [4.315, 5.661, 3.06], [4.922, 6.982, 9.656], [1.009, 0.489, 3.822], [1.98, 2.668, 10.074], [3.324, 2.439, 1.689], [4.644, 0.846, 9.075], [10.078, 9.477, 0.337], [1.513, 5.182, 5.708], [6.966, 3.498, 5.08], [9.734, 4.177, 5.4], [6.005, 1.897, 0.252], [6.237, 5.77, 7.257], [6.247, 7.49, 2.946], [9.484, 8.214, 4.959], [8.19, 7.696, 7.531], [11.14, 6.139, 3.592], [8.438, 3.12, 0.387], [3.378, 9.284, 8.42], [10.809, 7.332, 9.94], [7.887, 6.178, 4.835], [3.522, 5.179, 7.766], [5.624, 11.064, 1.699], [2.879, 4.981, 0.469], [10.587, 3.554, 2.903], [9.36, 5.849, 0.726], [2.986, 10.461, 2.244], [3.969, 6.768, 5.444], [4.59, 10.5, 6.551], [0.135, 3.982, 0.242], [10.348, 1.082, 10.433], [0.948, 1.53, 1.543], [2.954, 7.835, 2.736], [9.844, 0.128, 2.162], [4.305, 10.055, 10.983], [3.604, 1.472, 4.05], [2.718, 8.213, 10.801], [2.049, 4.085, 3.126], [6.383, 8.138, 5.469], [0.303, 9.261, 2.787], [9.228, 10.123, 9.021], [8.055, 7.935, 10.245], [7.64, 9.857, 3.923], [5.431, 3.08, 2.96], [7.329, 10.225, 6.975], [5.509, 1.961, 6.75], [5.723, 3.754, 9.248], [8.037, 2.939, 7.633], [10.181, 4.739, 8.187], [1.333, 8.071, 4.918], [5.994, 0.618, 4.51], [7.635, 1.748, 2.668], [4.732, 9.457, 4.047], [0.098, 7.298, 7.36], [2.15, 0.698, 6.647], [8.893, 7.877, 2.169], [10.738, 2.073, 7.022], [1.431, 5.72, 9.564], [9.631, 0.923, 4.84], [7.147, 0.805, 9.269], [1.069, 2.642, 4.869], [11.116, 10.28, 6.374], [7.659, 10.668, 0.176], [1.832, 0.165, 9.257], [1.253, 10.552, 0.515], [5.999, 9.476, 9.385], [0.692, 7.136, 1.145], [8.071, 4.36, 2.637], [4.1, 3.919, 5.366]], "Ta": [[1.973, 2.14, 3.081], [5.337, 2.645, 4.907], [11.028, 8.463, 5.974], [7.747, 9.146, 8.631], [4.497, 11.101, 3.101], [3.327, 11.086, 8.037], [6.09, 10.103, 5.616], [8.591, 0.388, 3.444], [1.031, 1.149, 10.65], [5.959, 0.073, 10.773], [9.753, 4.141, 1.274], [3.936, 4.267, 1.823], [0.349, 4.457, 4.44], [1.06, 7.636, 2.955], [6.477, 2.25, 8.323], [0.44, 0.955, 5.81], [9.501, 7.731, 0.21], [6.826, 3.11, 1.484], [4.509, 7.392, 3.793], [5.092, 5.445, 8.647], [7.948, 7.919, 3.704]]}}, "run_times": ["melt and quench on the learned potential PET-MAD-S 1.6, 4 runs (100 to 101 atoms): 3,016 to 3,849 s each on 4 vCPUs (Intel Xeon).", "r²SCAN+rVV10 relaxation in VASP, 6 runs (100 to 101 atoms): 355 to 1,290 s each on 16 vCPUs (AMD EPYC, Intel Xeon).", "r²SCAN response to a field in VASP, 4 runs (100 to 101 atoms): 854 to 2,038 s each on 16 vCPUs (AMD EPYC, Intel Xeon).", "r²SCAN+rVV10 force constants in VASP, 4 runs (100 to 101 atoms): 520 to 728 s each on 16 vCPUs (AMD EPYC).", "r²SCAN+rVV10 elastic constants in VASP, 5 runs (100 to 101 atoms): 841 to 1,160 s each on 16 vCPUs (AMD EPYC, Intel Xeon).", "HSE06 levels in VASP, 4 runs (100 to 101 atoms): 150 to 241 s each on 16 vCPUs (AMD EPYC, Intel Xeon).", "r²SCAN optical spectrum in VASP, 4 runs (100 to 101 atoms): 477 to 1,063 s each on 16 vCPUs (AMD EPYC, Intel Xeon).", "r²SCAN response to a field in VASP (again, by damped steps, as the Born charges had missed their sum rule) (100 atoms): 4,530 s on 16 vCPUs (AMD EPYC).", "melt and quench on the learned potential PET-MAD-S 1.6 (with VASP's single points, to correct its pressure), 2 runs (100 to 101 atoms): 3,043 to 3,087 s each on 4 vCPUs (Intel Xeon).", "r²SCAN+rVV10 elastic constants in VASP, with no result: 868 s on 16 vCPUs (AMD EPYC)."]}